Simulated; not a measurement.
{"formula": "CaMg14TiO16", "space_group": "P4/mmm", "property": "electric field gradients and quadrupole couplings", "method": {"name": "r²SCAN+U (U = 1.4 eV on Ti)", "program": "dft", "known_error": "In our tests on 74 crystals, none a known magnet or with a U, 83 quadrupole couplings lay typically 10% from the measured ones, but small ones can be far off, and in four salts with nearly degenerate d orbitals Fe's Mössbauer splittings were mostly 1.6 to 3 times too large."}, "notes": ["The gradients are for atoms at rest. Vzz is the tensor's principal value of largest size. A coupling is the size of eQVzz/h, for the isotope's tabulated quadrupole moment Q (Stone, IAEA, INDC(NDS)-0833, 2021). A site's number counts its element's sites in the structure's order.", "The remaining notes are on the crystal's structure and ground state.", "In our tests on oxides, the gap in r²SCAN with a U missed measured ones by 0.5 eV on average, and was about as often too wide as too narrow.", "r²SCAN+U can choose the wrong magnetic order, or give one to a crystal that really has none."], "caution": "Some of these results are doubtful; see the notes after them.", "values": {"sites": {"Ca": {"Vzz_1e21_V_per_m2": -3.79, "asymmetry": 0.01, "isotope": "43Ca", "quadrupole_coupling_size_MHz": 3.74, "highest_NQR_line_MHz": 0.801}, "Mg1": {"Vzz_1e21_V_per_m2": -1.44, "asymmetry": 0.62, "isotope": "25Mg", "quadrupole_coupling_size_MHz": 6.92, "highest_NQR_line_MHz": 1.95}, "Mg2": {"Vzz_1e21_V_per_m2": -0.37, "asymmetry": 0.22, "isotope": "25Mg", "quadrupole_coupling_size_MHz": 1.77, "highest_NQR_line_MHz": 0.526}, "Mg3": {"Vzz_1e21_V_per_m2": -0.127, "asymmetry": 0.37, "isotope": "25Mg", "quadrupole_coupling_size_MHz": 0.611, "highest_NQR_line_MHz": 0.179}, "Mg4": {"Vzz_1e21_V_per_m2": 0.129, "asymmetry": 0.73, "isotope": "25Mg", "quadrupole_coupling_size_MHz": 0.618, "highest_NQR_line_MHz": 0.171}, "Ti": {"Vzz_1e21_V_per_m2": 5.61, "asymmetry": 0.36, "Vzz_axis": "at 55° to its shortest bond (to O)", "isotope": "49Ti", "quadrupole_coupling_size_MHz": 33.5, "highest_NQR_line_MHz": 7.08}, "O1": {"Vzz_1e21_V_per_m2": -6.06, "asymmetry": 0.01, "isotope": "17O", "quadrupole_coupling_size_MHz": 3.75, "highest_NQR_line_MHz": 1.13}, "O2": {"Vzz_1e21_V_per_m2": 1.2, "asymmetry": 0.53, "isotope": "17O", "quadrupole_coupling_size_MHz": 0.745, "highest_NQR_line_MHz": 0.213}, "O3": {"Vzz_1e21_V_per_m2": 0.57, "asymmetry": 0.92, "isotope": "17O", "quadrupole_coupling_size_MHz": 0.353, "highest_NQR_line_MHz": 0.095}, "O4": {"Vzz_1e21_V_per_m2": -0.143, "asymmetry": 0.54, "isotope": "17O", "quadrupole_coupling_size_MHz": 0.089, "highest_NQR_line_MHz": 0.025}, "O5": {"Vzz_1e21_V_per_m2": -2.81, "asymmetry": 0.05, "isotope": "17O", "quadrupole_coupling_size_MHz": 1.74, "highest_NQR_line_MHz": 0.521}, "O6": {"Vzz_1e21_V_per_m2": 0.69, "asymmetry": 0.12, "isotope": "17O", "quadrupole_coupling_size_MHz": 0.429, "highest_NQR_line_MHz": 0.128}}}, "structure": {"cell": {"a": 8.531, "c": 4.286}, "sites": [["Ca", "1a", 0, 0, 0], ["Mg", "2f", 0, 0.5, 0], ["Mg", "4j", 0.2522, 0.2522, 0], ["Mg", "4m", 0.2557, 0, 0.5], ["Mg", "4o", 0.2478, 0.5, 0.5], ["Ti", "1c", 0.5, 0.5, 0], ["O", "1b", 0, 0, 0.5], ["O", "1d", 0.5, 0.5, 0.5], ["O", "2e", 0, 0.5, 0.5], ["O", "4k", 0.2504, 0.2504, 0.5], ["O", "4l", 0.2628, 0, 0], ["O", "4n", 0.2444, 0.5, 0]], "relaxed_in": "r²SCAN+U (U = 1.4 eV on Ti)", "starting_structure": "a calculated one from the Materials Project"}, "ground_state": {"method": "r²SCAN+U", "program": "dft", "energy_above_hull_meV_per_atom": 67, "magnetic_order": "antiferromagnetic"}, "notes_on_the_results": {"notes": ["The gradients are those of the magnetic state, whose order, uneven filling of the orbitals or slight distortion can give a site a gradient or an asymmetry that the structure's symmetry forbids. Where it makes a site's atoms differ, the largest is given. Vzz runs from −0.37 to −0.35 at Mg2 and from −0.14 to −0.09 at O4. An NQR line leaves out the hyperfine field of that order, which would split it.", "Where the asymmetry is near 1, Vzz's sign and axis say little.", "The remaining notes are on the crystal's structure and ground state.", "The lowest calculated mixture of competing phases rests on the fitted energy of Ti, with which that metal's compounds are usually off by 0.1 eV for each of its atoms, and seldom by over 0.3. Alloys and other metal-rich compounds of Ti are left out in r²SCAN+U, and one of them might lower the mixture.", "The electrons with a U may settle in several states, and this is the lowest that a search found in this cell."]}, "run_times": {"this_property": ["r²SCAN+U single point with electric field gradients (64 atoms, 72 k-points, spin-polarised): 2.5 min on 16 vCPUs (Intel Xeon)."]}}